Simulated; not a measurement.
{"formula": "Sc2FeCo2", "space_group": "Immm", "property": "relaxed structure and formation energy", "method": {"name": "r²SCAN", "program": "dft", "known_error": "On magnetic metals in our tests, it missed measured formation enthalpies by 0.08 eV per atom and volumes by 2% on average. Its competing phases and elements may have used any of our builds. Put on one zero, their energies agreed within 0.13 meV per atom in nine of ten, but about one magnetic run in fifty ended in another state."}, "notes": ["A learned potential took the relaxation's first steps, and DFT finished it. No distortion of lower symmetry was looked for, except any that an order of spins or orbitals brings, so the crystal may be unstable against one.", "The hull is built from a list of measured and predicted phases of these elements, in the same method. Most of those were relaxed by a learned potential and then loosely by DFT, which in a few left the potential's cell as it was.", "In our tests the cohesive energies of 22 transition metals missed by 0.4 eV per atom on average, and a compound carries its elements' errors in proportion.", "The states at the Fermi level are averaged over about 0.1 eV.", "The formation energy is relative to hcp Sc (ferromagnetic in r²SCAN, unlike the real metal; the moments lower that metal by about 40 meV per Sc atom), ferromagnetic bcc Fe and ferromagnetic fcc Co (lower in r²SCAN than its usual form).", "Our list of phases has no other structure of this formula, so none was compared.", "r²SCAN puts the magnetic metals Cr, Fe and Co too low in energy beside many of their compounds, so one that has been made can seem unstable, most of all where that element is among its competing phases. In our tests, the formation energies of CoSb, Co₂P, Zr₂Co, HfCo₂, FeGe, FeSi and Cr₃Si lay about 0.1 to 0.2 eV per atom above measured ones, but those of Pt's alloys with Cr or Fe (CrPt₃, FePt, FePt₃ and Fe₃Pt) lay about as far below.", "r²SCAN can give a metal moments that are too large, or that the real one lacks, and can choose the wrong order."], "values": {"formation_energy_eV_per_atom": -0.188, "energy_above_hull_meV_per_atom": 94, "cohesive_energy_eV_per_atom": 4.62, "band_gap_eV": 0.0, "states_at_fermi_level_per_eV_per_atom": 0.65, "unenhanced_sommerfeld_coefficient_mJ_per_K2_per_mol_of_atoms": 1.54, "density_g_per_cm3": 5.66, "volume_Å3_per_atom": 15.48, "magnetic_order": "antiferromagnetic", "kind_of_order_is_decided_in_this_method": true, "net_moment_μB_per_formula_unit": 0.0, "dimensions_of_bonding": 3, "is_polar": false, "nearest_neighbours_Å": {"Co–Co": 2.29, "Fe–Co": 2.38, "Sc–Co": 2.72}, "neighbours": {"Sc": "6 Co (2 at 2.72 and 4 at 2.77 Å), 4 Fe (2 at 2.99 and 2 at 3.04 Å) and 5 Sc (1 at 3.23 and 4 at 3.26 Å)", "Fe": "4 Co at 2.38 Å and 8 Sc (4 at 2.99 and 4 at 3.04 Å) [icosahedron]", "Co": "2 Co at 2.29 and 2.75 Å, 2 Fe at 2.38 Å and 6 Sc (2 at 2.72 and 4 at 2.77 Å)"}, "shortest_distances_of_other_pairs_Å": {"Fe–Fe": 3.88}, "lowest_mixture_of_other_formulas": [{"formula": "ScFeCo", "space_group": "Imma", "share_of_atoms": 0.6, "formation_energy_eV_per_atom": -0.274, "structure_is_by_analogy": true}, {"formula": "ScCo", "space_group": "Pm-3m", "share_of_atoms": 0.4, "formation_energy_eV_per_atom": -0.295, "structure_is_from": "the Materials Project"}], "energy_above_that_mixture_meV_per_atom": 94}, "structure": {"cell": {"a": 3.876, "b": 5.043, "c": 7.916}, "sites": [["Sc", "4i", 0, 0, 0.2959], ["Fe", "2b", 0, 0.5, 0.5], ["Co", "4g", 0, 0.2726, 0]], "relaxed_in": "r²SCAN", "before_relaxation": {"source": "a calculated one from the Alexandria database", "space_group": "Immm", "cell": {"a": 3.85, "b": 5.037, "c": 7.887}, "sites": [["Sc", "4i", 0, 0, 0.2965], ["Fe", "2b", 0, 0.5, 0.5], ["Co", "4g", 0, 0.2687, 0]]}}, "run_times": {"relaxation_and_ground_state": ["The learned potential PET-OMat, first guess at the structure, which DFT may not use (5 atoms): 8 s on 4 vCPUs (AMD EPYC).", "r²SCAN single point, 2 runs (5 atoms, spin-polarised): 15 s (144 k-points) and 32 s (600 k-points, light settings) on 4 vCPUs (AMD EPYC).", "r²SCAN relaxation, 4 runs (spin-polarised): from 12 s (5 atoms, 576 k-points, 6 steps) to 21 s (10 atoms, 288 k-points, 7 steps) on 16 vCPUs (AMD EPYC), summing to 60 s.", "r²SCAN single point, 7 runs: from 12 s (5 atoms, 600 k-points, light settings) to 29 s (5 atoms, 1,080 k-points, spin-polarised) on 4 vCPUs (AMD EPYC), summing to 2.5 min.", "r²SCAN single point, 7 runs (10 atoms, spin-polarised): from 9 s to 21 s (both of those: 300 k-points, light settings) on 16 vCPUs (AMD EPYC), summing to 1.7 min.", "r²SCAN single point with band energies (10 atoms, 600 k-points, bands at 250 k-points, spin-polarised): 19 s on 16 vCPUs (AMD EPYC).", "Together these used 62 vCPU-minutes."]}}